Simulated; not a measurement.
{"subject": "3C-SiC with Ga on 3.7% of the Si sites (1.8×10²¹ cm⁻³)", "series": ["Dopants on 3.7% of the Si sites of 3C-SiC (1.8×10²¹ cm⁻³)", "Ga on Si in 3C-SiC"], "host": {"name": "3C-SiC", "space_group": "F-43m", "conventional_vectors_ang": {"a": [4.357, 0.0, 0.0], "b": [0.0, 0.0, 4.357], "c": [0.0, -4.357, 0.0]}, "about": "Its lattice was relaxed beforehand in our DFT code, with r²SCAN.", "conduction_edge_at": "X", "valence_edge_at": "Γ"}, "cell": {"about": "One neutral dopant in a periodic cell with the undoped lattice, so the dopants form an ordered array, all of them substitutional, with no pairs, clusters or compensating defects. It doesn't show whether so much can be dissolved, or how much of it would be active in a real sample. In particular, one neutral dopant can't form a negative DX centre by taking another's electron.", "formula": "Si26C27Ga", "nearest_dopants_apart_ang": 9.2, "vectors_ang": [[0.0, 6.535, 6.535], [6.535, 0.0, 6.535], [6.535, 6.535, 0.0]]}, "structure": {"method": "r²SCAN in VASP 6.6.1 (our patched build), on a k-mesh of 3×3×3, through Γ, with our own optimiser. PBEsol first relaxed 6 starts with no symmetry in a cell of 64 atoms: the dopant on its site, with its neighbours moved out or in, with a bond broken in either of two ways, and shaken. r²SCAN then relaxed the lowest few there, each with the symmetry that it nearly had, and the best once more with no symmetry and a bond stretched. The lowest, and up to three others that might be lower at this concentration, were then relaxed in this cell. A form with less symmetry is taken only if it's lower by about 0.03 eV. In r²SCAN, a dopant whose valence differs from the replaced atom's began with a moment, and unless one is given lost it, or was lower without it. A hybrid's own relaxation, which wasn't run, might trap a carrier that this leaves free.", "site": "Si site, beside 4 C", "point_group": "-43m", "keeps_the_site's_symmetry": true, "dopant's_move_ang": 0.0, "bonds_ang": ["C 1.991", "C 1.991", "C 1.991", "C 1.991"], "the_replaced_atom's_bonds_ang": ["C 1.887", "C 1.887", "C 1.887", "C 1.887"], "atoms_near_the_dopant_ang": ["Ga 0.000 0.000 0.000", "C 1.150 -1.150 -1.150", "C 1.150 1.150 1.150", "C -1.150 -1.150 1.150", "C -1.150 1.150 -1.150", "Si 2.180 2.180 0.007", "Si -2.180 -2.180 0.007", "Si 2.180 0.007 2.180", "Si -0.007 -2.180 2.180", "Si -2.180 0.007 -2.180", "Si -0.007 2.180 -2.180", "Si 0.007 2.180 2.180", "Si -2.180 -0.007 2.180", "Si -2.180 2.180 -0.007", "Si 0.007 -2.180 -2.180", "Si 2.180 -0.007 -2.180", "Si 2.180 -2.180 -0.007", "C 3.267 1.089 -1.089", "C -1.089 -3.267 -1.089", "C 3.267 -1.089 1.089", "C 1.089 -3.267 1.089", "C -1.089 -1.089 -3.267", "C 1.089 1.089 -3.267", "C 1.089 -1.089 3.267", "C 1.089 3.267 -1.089", "C -3.267 -1.089 -1.089", "C -1.089 1.089 3.267", "C -1.089 3.267 1.089", "C -3.267 1.089 1.089"]}, "lattice_strain": {"method": "r²SCAN in VASP 6.6.1 (our patched build): the doped cell's stress, less the undoped cell's and corrected for the plane waves' cutoff and the forces left on its atoms, over the host's stiffness. This is the strain that would free the cell, to first order, averaged over the dopant's orientations. It includes the free carriers' own effect. The bands below are at the undoped lattice, and the gap's further change is the undoped host's under this strain, in r²SCAN.", "known_error": "Against measured lattices, for 17 dopants in Si, Ge, diamond, GaAs, GaSb and two oxides, the median error in the strain over the dopants' density was 0.25 Å³, or 9%, with every sign right, which passed our check. In those oxides, Nb's in SrTiO₃ was 1% too large, and Sn's in In₂O₃ 37% too small. It has no layered host.", "mean_linear_strain_percent": 0.253, "linear_strain_over_the_dopants'_density_ang3": 1.41, "gap's_further_change_eV": 0.005}, "bands": {"method": "Each method is a self-consistent run in VASP 6.6.1 (our patched build) on the structure above, with a Gaussian smearing of 0.08 eV and no spin–orbit coupling. Our own script unfolds its orbitals by projecting them on the host's Bloch states. A doped cell's band edge is where most of the weight of the host's edge state has gone, so the dopant's own states may lie in the gap beyond it. Where the dopant splits degenerate states, an edge or valley is the mean of those that fold onto one k-point of the cell. Changes are from the same cell with no dopant, and an edge's own shift is against the mean potential at the cores of the host's atoms beyond the dopant's neighbours. A share on an atom is that of the weight within all the atoms' spheres. Carriers count as free where over half of their orbital (or 35%, if that gives a whole number of them) lies on the host's few states nearest the edge, or nearly all on its nearest dozen, and the edge itself holds some. Two filled orbitals that share one such state evenly count as one. The plane waves reach 430 eV, with the PAW files C_GW, Ga_d_GW and Si_GW. The undoped host's Fermi surface for that many carriers comes from fine k-meshes of its primitive cell, in the same method, at 0 K, and gives the rigid bands' values. The unfolded band's shift and slope at 4 pairs of k-points then give the values with the dopant, and those with the same carriers in a uniform background in its place. Those points lie away from the array's Bragg planes, on HSE06's surface for the nearest of 0.5, 1, 2 or 3 carriers in the cell. An ordered array also slows an orbital just by mixing in the host's states that it folds nearby, as a random alloy wouldn't. So the slope is divided by that which the same mixture of up to 14 of the nearest would have in the rigid bands. The Fermi level and the edges keep the array's repulsion between those states, except among nearly level ones, whose mean is taken. The optical mass is ne²/ε₀ωp², with ωp unscreened, so a measured plasma edge lies lower by about √ε∞. It has no enhancement by phonons. None of these functionals has the carriers' dynamical screening, which narrows a real doped crystal's gap, and only the hybrid has part of their exchange.", "known_error": "The masses missed our check against measured plasma energies: for 10 pairs of host and dopant, HSE06's median error was 32%, and the meta-GGAs' 19 to 34%. In HSE06, Mo in In₂O₃ got no mass, and counts as a miss. P in Ge was within 1%, Sn in In₂O₃ about 10% too light, C in GaAs 45% too heavy, and Nb in SrTiO₃ 65% too light. Two labs' masses for Al in ZnO themselves differ by a factor of 1.8. The rise of the absorption edge, or of the Fermi level over the valence edge, missed our check: for 10 donors in oxides and GaN, HSE06's was always above the measured one, by a median of 0.24 eV, or 82%, and the meta-GGAs' by 0.23 to 0.29 eV. It had the right order in 39 of the 41 pairs of one lab's samples that differ by over 0.05 eV. The gap's narrowing by carriers missed our check: for Si in β-Ga₂O₃ and Zn in GaAs, HSE06 gave only about 12% of that inferred from measurements, and the meta-GGAs about 5%. In our tests on F in ZnO and Al in Si, a cutoff of 620 eV with finer grids moved the meta-GGAs' change of gap, Fermi level and mass by at most 1%. For Al in 54 atoms of Si, a finer k-mesh moved HSE06's by 3%, 1% and under 1%. The array's shape matters. For 147 dopants in two shapes of cell, scaled to one concentration, r²SCAN's change of gap differed by a median of 0.012 eV (28% of it), and for one in ten by over 0.04 eV, or more than its own size. Between two shapes of cell, for 120 donors and acceptors in r²SCAN, the dopant's effect on the Fermi level differed by a median of 0.006 eV (2% of its depth), and for one in ten by over 0.04 eV (9%). Its effect on the mass differed by under 4% of the mass for nine in ten.", "HSE06, a screened hybrid": {"k_mesh": "2×2×2, through Γ", "spin": "It was started with a moment, and the array's moments are all parallel. An edge's level is the two spins' mean.", "outcome": "Each dopant gives 1 free hole to the host's valence band, or 1.8×10²¹ cm⁻³.", "moment_bohr_magnetons": {"in_the_dopant's_sphere": 0.02, "in_its_neighbours'": 0.09}, "undoped_gap_eV": 2.224, "gap_change_eV": -0.152, "conduction_edge": {"shift_eV": 0.116, "weight_kept_percent": 98, "on_the_dopant_percent": 2.4, "minority_spin_over_majority_eV": 0.001}, "valence_edge": {"shift_eV": 0.268, "weight_kept_percent": 73, "on_the_dopant_percent": 7.4, "split_in_the_minority_spin_between": [{"shift_eV": -0.39, "weight_percent": 25}, {"shift_eV": 0.312, "weight_percent": 73}], "minority_spin_over_majority_eV": 0.089}, "free_holes": {"with_the_dopant": {"fermi_level_below_the_valence_edge_eV": 0.225, "fermi_level_below_the_conduction_edge_eV": 2.297, "optical_mass_in_electron_masses": 0.725, "unscreened_plasma_energy_eV": 1.85}, "undoped_in_a_uniform_background": {"gap_change_eV": -0.016, "fermi_level_below_the_valence_edge_eV": 0.214, "optical_mass_in_electron_masses": 0.669, "unscreened_plasma_energy_eV": 1.92}, "undoped_with_rigid_bands": {"fermi_level_below_the_valence_edge_eV": 0.185, "optical_mass_in_electron_masses": 0.683, "unscreened_plasma_energy_eV": 1.9, "states_at_the_fermi_level_per_eV_cm3": 1.3e+22}}, "band_at_the_fermi_surface": {"slope_over_the_undoped_band's": 0.94, "at_each_pair_of_k_points": [0.95, 0.95, 0.94, 0.93], "with_only_the_seven_nearest_put_down_to_the_array": 0.96, "with_the_array's_own_slowing": 0.85, "weight_kept_percent": 78, "on_the_dopant_percent": 7.2, "mostly_in_its_shell": "p", "on_the_replaced_atom_when_undoped_percent": 1.0}, "notes": ["The dopant's effect on the Fermi level's depth is uncertain, as another method's note shows."]}, "r²SCAN, a meta-GGA": {"k_mesh": "6×6×6, through Γ", "spin": "It was started with a moment, and lost it.", "outcome": "Each dopant gives 1 free hole to the host's valence band, or 1.8×10²¹ cm⁻³.", "undoped_gap_eV": 1.72, "gap_change_eV": -0.082, "conduction_edge": {"shift_eV": 0.117, "weight_kept_percent": 98, "on_the_dopant_percent": 2.4}, "valence_edge": {"shift_eV": 0.2, "weight_kept_percent": 77, "on_the_dopant_percent": 7.4, "split_between": [{"shift_eV": -0.403, "weight_percent": 21}, {"shift_eV": 0.2, "weight_percent": 77}]}, "free_holes": {"with_the_dopant": {"fermi_level_below_the_valence_edge_eV": 0.192, "fermi_level_below_the_conduction_edge_eV": 1.83, "optical_mass_in_electron_masses": 0.767, "unscreened_plasma_energy_eV": 1.79}, "undoped_in_a_uniform_background": {"gap_change_eV": 0.046, "fermi_level_below_the_valence_edge_eV": 0.179, "optical_mass_in_electron_masses": 0.711, "unscreened_plasma_energy_eV": 1.86}, "undoped_with_rigid_bands": {"fermi_level_below_the_valence_edge_eV": 0.18, "optical_mass_in_electron_masses": 0.708, "unscreened_plasma_energy_eV": 1.87, "states_at_the_fermi_level_per_eV_cm3": 1.4e+22}, "rigid_bands'_change_with_spin_orbit_coupling": {"fermi_level's_depth_eV": 0.005, "optical_mass_percent": 1}}, "band_at_the_fermi_surface": {"slope_over_the_undoped_band's": 0.92, "at_each_pair_of_k_points": [0.93, 0.92, 0.93, 0.91], "with_only_the_seven_nearest_put_down_to_the_array": 0.93, "with_the_array's_own_slowing": 0.84, "weight_kept_percent": 79, "on_the_dopant_percent": 7.0, "mostly_in_its_shell": "p", "on_the_replaced_atom_when_undoped_percent": 1.0}, "notes": ["The dopant's effect on the Fermi level's depth is uncertain. Against the uniform background it's +0.01 eV by the sampled k-points, but -0.02 eV by the two cells' own k-meshes, of a depth of 0.19 eV.", "It may also have a state with a moment, as another method does. Their energies weren't compared."]}, "TASK, a meta-GGA made for band gaps": {"k_mesh": "6×6×6, through Γ", "spin": "It was started with a moment, and lost it.", "outcome": "Each dopant gives 1 free hole to the host's valence band, or 1.8×10²¹ cm⁻³.", "undoped_gap_eV": 1.99, "gap_change_eV": -0.081, "conduction_edge": {"shift_eV": 0.124, "weight_kept_percent": 98, "on_the_dopant_percent": 2.5}, "valence_edge": {"shift_eV": 0.205, "weight_kept_percent": 78, "on_the_dopant_percent": 7.0, "split_between": [{"shift_eV": -0.431, "weight_percent": 20}, {"shift_eV": 0.208, "weight_percent": 78}]}, "free_holes": {"with_the_dopant": {"fermi_level_below_the_valence_edge_eV": 0.2, "fermi_level_below_the_conduction_edge_eV": 2.109, "optical_mass_in_electron_masses": 0.727, "unscreened_plasma_energy_eV": 1.84}, "undoped_in_a_uniform_background": {"gap_change_eV": 0.049, "fermi_level_below_the_valence_edge_eV": 0.187, "optical_mass_in_electron_masses": 0.675, "unscreened_plasma_energy_eV": 1.91}, "undoped_with_rigid_bands": {"fermi_level_below_the_valence_edge_eV": 0.187, "optical_mass_in_electron_masses": 0.672, "unscreened_plasma_energy_eV": 1.92, "states_at_the_fermi_level_per_eV_cm3": 1.3e+22}}, "band_at_the_fermi_surface": {"slope_over_the_undoped_band's": 0.92, "at_each_pair_of_k_points": [0.93, 0.93, 0.93, 0.92], "with_only_the_seven_nearest_put_down_to_the_array": 0.93, "with_the_array's_own_slowing": 0.84, "weight_kept_percent": 80, "on_the_dopant_percent": 6.7, "mostly_in_its_shell": "p", "on_the_replaced_atom_when_undoped_percent": 1.0}, "notes": ["The dopant's effect on the Fermi level's depth is uncertain. Against the uniform background it's +0.01 eV by the sampled k-points, but -0.02 eV by the two cells' own k-meshes, of a depth of 0.20 eV.", "It may also have a state with a moment, as another method does. Their energies weren't compared."]}, "LAK, a meta-GGA made for gaps and bonding": {"k_mesh": "6×6×6, through Γ", "spin": "It was started with a moment, and lost it.", "outcome": "Each dopant gives 1 free hole to the host's valence band, or 1.8×10²¹ cm⁻³.", "undoped_gap_eV": 2.132, "gap_change_eV": -0.102, "conduction_edge": {"shift_eV": 0.113, "weight_kept_percent": 98, "on_the_dopant_percent": 2.4}, "valence_edge": {"shift_eV": 0.216, "weight_kept_percent": 75, "on_the_dopant_percent": 7.7, "split_between": [{"shift_eV": -0.395, "weight_percent": 23}, {"shift_eV": 0.219, "weight_percent": 75}]}, "free_holes": {"with_the_dopant": {"fermi_level_below_the_valence_edge_eV": 0.194, "fermi_level_below_the_conduction_edge_eV": 2.223, "optical_mass_in_electron_masses": 0.782, "unscreened_plasma_energy_eV": 1.78}, "undoped_in_a_uniform_background": {"gap_change_eV": 0.049, "fermi_level_below_the_valence_edge_eV": 0.184, "optical_mass_in_electron_masses": 0.711, "unscreened_plasma_energy_eV": 1.86}, "undoped_with_rigid_bands": {"fermi_level_below_the_valence_edge_eV": 0.184, "optical_mass_in_electron_masses": 0.707, "unscreened_plasma_energy_eV": 1.87, "states_at_the_fermi_level_per_eV_cm3": 1.4e+22}}, "band_at_the_fermi_surface": {"slope_over_the_undoped_band's": 0.9, "at_each_pair_of_k_points": [0.91, 0.91, 0.91, 0.9], "with_only_the_seven_nearest_put_down_to_the_array": 0.92, "with_the_array's_own_slowing": 0.81, "weight_kept_percent": 76, "on_the_dopant_percent": 7.6, "mostly_in_its_shell": "p", "on_the_replaced_atom_when_undoped_percent": 1.0}, "notes": ["The dopant's effect on the Fermi level's depth is uncertain. Against the uniform background it's +0.01 eV by the sampled k-points, but -0.03 eV by the two cells' own k-meshes, of a depth of 0.19 eV.", "It may also have a state with a moment, as another method does. Their energies weren't compared."]}}, "run_times": ["PBEsol relaxation of a doped cell in VASP, 6 runs (64 atoms): 160 to 237 s each on 8 vCPUs (AMD EPYC, Intel Xeon).", "r²SCAN relaxation of a doped cell in VASP, 2 runs (54 to 64 atoms): 271 to 606 s each on 16 vCPUs (AMD EPYC).", "r²SCAN relaxation of a doped cell in VASP (64 atoms): 1,460 s on 32 vCPUs (AMD EPYC).", "r²SCAN relaxation of a doped cell in VASP (54 atoms): 642 s on 8 vCPUs (AMD EPYC).", "r²SCAN bands of the doped cell in VASP (54 atoms): 560 s on 16 vCPUs (AMD EPYC).", "r²SCAN stress of the doped cell in VASP (54 atoms): 874 s on 16 vCPUs (AMD EPYC).", "r²SCAN stress of the undoped cell in VASP (54 atoms): 946 s on 16 vCPUs (AMD EPYC).", "r²SCAN bands of the doped cell in VASP (54 atoms): 471 s on 32 vCPUs (AMD EPYC).", "r²SCAN bands of the undoped cell in VASP (54 atoms): 310 s on 32 vCPUs (AMD EPYC).", "r²SCAN bands of the undoped cell with carriers in a uniform background in VASP (54 atoms): 297 s on 32 vCPUs (AMD EPYC).", "TASK bands of the doped cell in VASP (54 atoms): 454 s on 32 vCPUs (AMD EPYC).", "TASK bands of the undoped cell in VASP (54 atoms): 314 s on 32 vCPUs (AMD EPYC).", "TASK bands of the undoped cell with carriers in a uniform background in VASP (54 atoms): 234 s on 32 vCPUs (Intel Xeon).", "LAK bands of the doped cell in VASP (54 atoms): 558 s on 32 vCPUs (AMD EPYC).", "LAK bands of the undoped cell in VASP (54 atoms): 328 s on 32 vCPUs (AMD EPYC).", "LAK bands of the undoped cell with carriers in a uniform background in VASP (54 atoms): 207 s on 32 vCPUs (AMD EPYC).", "HSE06 bands of the doped cell in VASP (54 atoms): 1,927 s on 32 vCPUs (AMD EPYC).", "HSE06 bands of the undoped cell in VASP (54 atoms): 1,647 s on 32 vCPUs (AMD EPYC).", "HSE06 bands of the undoped cell with carriers in a uniform background in VASP (54 atoms): 1,059 s on 32 vCPUs (AMD EPYC)."]}